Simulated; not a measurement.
{"material": "Rh(111) on Zr-ended SrZrO₃(101) (orthorhombic perovskite structure)", "family": "metal films on oxides and halides", "design": {"metal": "Rh(111)", "substrate": "SrZrO3(101):Zr"}, "interface": "Rh(111) on Zr-ended SrZrO₃(101) (orthorhombic perovskite structure)", "metal_structure": "fcc", "model": "A clean film on a clean face, at 0 K. It is strained to a common cell with at least six of its atoms to a layer, and never to a smaller one or a multiple of that, even where the two lattices match, so it usually meets the face at many different sites. The work of adhesion is the work to part them, or twice the metal's surface energy if that is less. The contact angle follows from it by the Young–Dupré equation.", "method": "r²SCAN+rVV10 with PAW at 450 eV, in the DFT code. The learned potential PET-MAD searched for the face's reconstruction and the film's placing, and DFT relaxed the lowest that it found, with the ceramic's lower half held and the film's outer layers rigid. There is no dipole correction. Each material's crystal and surface energy, and an insulator's band edges, were calculated once beforehand, and aren't among this design's timed runs.", "check_against_measurements": {"summary": "The work of adhesion was compared with published wetting, mostly read at second hand (Harding 1970, Ogino 1973, Li 1992, Gladkikh 2015, and others). Nearly all is of liquid drops, whose works were divided by 0.78, the median ratio of the liquids' measured tensions to the calculated surface energies. On 46 pairs, changes were 0.73 J/m² off, against 0.84 for predicting none, but changes of substrate alone were no better than predicting none, and Fe, Co and Ni on silica came out about 1 J/m² too low. So the least change is supported only for a change of metal. A single contact angle, fitted to all pairs, does better, at 0.60. Pairs that reacted in the laboratory were left out, though some are allowed here, such as Ti on MgO. The angle was not scored, and the height and the barrier are unchecked. Three pairs that were found later, on Y₂O₃ and BaTiO₃, were missed by 0.4 to 0.6 J/m², and leave those figures nearly as they are. Only 16 of the listed crystals were compared, so the rest are unchecked, as are films of Sb, Bi and compounds.", "properties": {"work of adhesion": {"bar": "missed, with an error in a change of 0.73 J/m² where at most 0.45 was allowed, and 73% of signs right where 80% were needed", "least_change_taken_as_resolved": "0.8 J/m²"}}, "failed": {"a work of adhesion's change between two substrates": "an error in a change of 0.68 J/m², against a bar of 0.45 and 0.60 for predicting no change"}}, "warnings": ["This face's ending names its highest atoms, or an ionic crystal's highest cation, which needn't make up its whole outer plane."], "work_of_adhesion_J_per_m2": 1.61, "work_to_part_J_per_m2": 1.61, "work_to_part_before_sides_relax_J_per_m2": 2.16, "work_to_part_by_PET_MAD_J_per_m2": 1.11, "given_back_as_sides_relax_J_per_m2": {"film": 0.17, "ceramic": 0.38}, "contact_angle_degrees": 113, "metal_surface_energy_J_per_m2": 2.67, "ceramic_surface_energy_mean_of_both_faces_J_per_m2": 1.44, "first_layer_above_highest_ceramic_atom_angstrom": 2.12, "first_layer_to_nearest_ceramic_atom": {"Rh–Sr": {"least_angstrom": 4.38, "mean_angstrom": 4.74, "film_atoms": 21, "film_atoms_near_the_least": 12, "near_means_within_angstrom": 0.35}, "Rh–O": {"least_angstrom": 2.07, "mean_angstrom": 2.75, "film_atoms": 21, "film_atoms_near_the_least": 9, "near_means_within_angstrom": 0.35}, "Rh–Zr": {"least_angstrom": 2.67, "mean_angstrom": 3.02, "film_atoms": 21, "film_atoms_near_the_least": 12, "near_means_within_angstrom": 0.35}}, "in_the_top_angstrom_of_a_cell_of_the_bare_face": "8 O and 4 Zr", "area_angstrom2": 134.3, "film_principal_strains": [0.0577, -0.0268], "angle_as_laid_between_film_shortest_in_plane_bond_and_face_shortest_repeat_degrees": 0.0, "k_mesh": [3, 2, 1], "electron_barrier_with_HSE06_edges_eV": 2.45, "ceramic_HSE06_gap_on_its_mesh_eV": 5.34, "barrier_range_over_the_middle_atoms_eV": 0.86, "barrier_definition": "The bulk's HSE06 conduction edge, lined up on the electrostatic potential at the slab's middle atoms, less the slab's r²SCAN+rVV10 Fermi level. The range is the span of those atoms' line-ups. That span is between single sites of a thin, relaxed slab, and isn't the mean's error. In 173 test designs the innermost atoms alone moved the mean by at most about 0.25 eV.", "bulk_HSE06_and_r2SCAN_edges_seconds_on_16_CPUs": 61, "crystals": ["SrZrO₃ is indexed in Pnma, with a = 5.824 Å, b = 8.187 Å, c = 5.776 Å, as DFT relaxed it. It started from the Crystallography Open Database's entry 1528398, which PET-MAD relaxed first."], "structure_relaxed_by_PET_MAD": {"cell_angstrom": [[0.0, 8.187, 0.0], [-16.406, 0.0, 0.0], [0.0, 0.0, 26.096]], "elements": ["Sr", "Sr", "Sr", "Sr", "O", "O", "O", "O", "O", "O", "O", "O", "Sr", "Sr", "Sr", "Sr", "O", "O", "O", "O", "O", "O", "O", "O", "Zr", "Zr", "Zr", "Zr", "Zr", "Zr", "Zr", "Zr", "O", "O", "O", "O", "O", "O", "O", "O", "Sr", "Sr", "Sr", "Sr", "O", "O", "O", "O", "O", "O", "O", "O", "Sr", "Sr", "Sr", "Sr", "O", "O", "O", "O", "O", "O", "O", "O", "Zr", "Zr", "Zr", "Zr", "Zr", "Zr", "Zr", "Zr", "O", "O", "O", "O", "O", "O", "O", "O", "Rh", "Rh", "Rh", "Rh", "Rh", "Rh", "Rh", "Rh", "Rh", "Rh", "Rh", "Rh", "Rh", "Rh", "Rh", "Rh", "Rh", "Rh", "Rh", "Rh", "Rh", "Rh", "Rh", "Rh", "Rh", "Rh", "Rh", "Rh", "Rh", "Rh", "Rh", "Rh", "Rh", "Rh", "Rh", "Rh", "Rh", "Rh", "Rh", "Rh", "Rh", "Rh", "Rh", "Rh", "Rh", "Rh", "Rh", "Rh", "Rh", "Rh", "Rh", "Rh", "Rh", "Rh", "Rh", "Rh", "Rh", "Rh", "Rh", "Rh", "Rh", "Rh", "Rh", "Rh", "Rh", "Rh", "Rh", "Rh", "Rh", "Rh", "Rh", "Rh", "Rh", "Rh", "Rh", "Rh", "Rh", "Rh", "Rh", "Rh", "Rh", "Rh", "Rh", "Rh"], "positions_angstrom": [[-2.002, 6.142, 5.512], [-10.205, 6.142, 5.512], [-6.499, 6.141, 5.531], [-14.701, 6.141, 5.531], [-3.818, 3.743, 5.502], [-12.02, 3.743, 5.502], [-3.817, 0.35, 5.502], [-12.02, 0.35, 5.502], [-0.202, 4.5, 5.5], [-8.404, 4.5, 5.5], [-0.201, 7.784, 5.501], [-8.404, 7.784, 5.501], [-5.771, 2.047, 5.718], [-13.973, 2.047, 5.718], [-1.976, 2.047, 5.717], [-10.179, 2.047, 5.717], [-7.9, 2.047, 7.051], [-16.103, 2.047, 7.051], [-6.089, 4.44, 7.231], [-14.292, 4.44, 7.231], [-6.089, 7.843, 7.231], [-14.292, 7.843, 7.231], [-3.619, 6.141, 7.321], [-11.822, 6.141, 7.321], [-8.147, 0.014, 7.489], [-16.35, 0.014, 7.489], [-8.147, 4.08, 7.488], [-16.35, 4.08, 7.488], [-4.026, 8.182, 7.489], [-12.229, 8.182, 7.489], [-4.026, 4.1, 7.489], [-12.229, 4.1, 7.489], [-4.418, 2.047, 7.766], [-12.62, 2.047, 7.766], [-1.981, 3.769, 7.832], [-10.184, 3.769, 7.832], [-1.981, 0.325, 7.832], [-10.184, 0.325, 7.832], [-0.16, 6.141, 7.92], [-8.363, 6.141, 7.92], [-6.183, 6.148, 9.54], [-14.4, 6.114, 9.449], [-2.092, 6.159, 9.547], [-10.292, 6.118, 9.606], [-7.836, 3.76, 9.611], [-15.964, 3.758, 9.568], [-7.793, 0.397, 9.624], [-15.986, 0.351, 9.585], [-4.365, 4.406, 9.595], [-12.517, 4.406, 9.623], [-4.34, 7.861, 9.603], [-12.565, 7.82, 9.641], [-1.88, 2.037, 9.694], [-10.011, 2.058, 9.742], [-5.99, 2.094, 9.734], [-14.2, 2.035, 9.771], [-4.012, 2.035, 11.201], [-12.098, 2.015, 11.128], [-1.952, 4.149, 10.986], [-10.168, 4.12, 11.36], [-1.948, 8.139, 11.045], [-10.162, 8.143, 11.232], [-8.174, 6.163, 11.053], [-16.205, 6.159, 11.146], [-3.93, 8.174, 11.59], [-12.206, 8.212, 11.614], [-8.113, -0.074, 11.618], [-16.376, -0.02, 11.583], [-8.108, 4.194, 11.632], [-16.402, 4.145, 11.548], [-3.913, 4.095, 11.58], [-12.236, 4.021, 11.618], [-0.368, 2.066, 11.861], [-7.959, 2.103, 11.936], [-5.981, 4.345, 11.875], [-14.351, 3.771, 11.882], [-5.995, -0.356, 11.91], [-14.329, 0.402, 11.952], [-3.572, 6.128, 11.928], [-12.386, 6.08, 11.968], [-3.188, 14.265, 13.963], [-3.09, 8.854, 14.18], [-5.59, 7.335, 13.981], [-3.134, 11.461, 14.177], [-5.408, 10.011, 14.163], [-7.946, 8.29, 14.305], [-10.164, 6.855, 14.166], [-5.592, 12.635, 13.956], [-7.886, 10.925, 14.02], [-10.194, 9.557, 14.159], [-12.473, 8.071, 14.295], [-14.903, 6.419, 14.16], [-7.868, 13.861, 14.157], [-10.182, 12.3, 14.051], [-12.489, 10.733, 14.165], [-14.785, 9.15, 14.019], [-0.856, 7.563, 14.195], [-12.451, 13.652, 14.014], [-14.782, 11.963, 13.947], [-0.779, 10.346, 13.893], [-0.832, 13.08, 14.176], [-1.659, 14.395, 16.288], [-1.544, 9.007, 16.28], [-3.979, 7.372, 16.208], [-1.564, 11.684, 16.267], [-3.942, 10.125, 16.31], [-6.257, 8.612, 16.278], [-8.652, 6.945, 16.34], [-3.951, 12.867, 16.211], [-6.281, 11.336, 16.234], [-8.631, 9.754, 16.324], [-10.948, 8.202, 16.322], [-13.351, 6.601, 16.305], [-6.246, 14.066, 16.218], [-8.618, 12.435, 16.228], [-10.966, 10.931, 16.266], [-13.329, 9.366, 16.327], [-15.649, 7.818, 16.254], [-10.977, 13.622, 16.249], [-13.284, 12.123, 16.223], [-15.622, 10.533, 16.14], [-15.658, 13.232, 16.242], [-0.034, 6.415, 18.409], [-0.034, 9.144, 18.409], [-2.377, 7.585, 18.409], [-0.034, 11.873, 18.409], [-2.377, 10.314, 18.409], [-4.721, 8.754, 18.409], [-7.065, 7.195, 18.409], [-2.377, 13.043, 18.409], [-4.721, 11.483, 18.409], [-7.065, 9.924, 18.409], [-9.408, 8.364, 18.409], [-11.752, 6.805, 18.409], [-4.721, 14.212, 18.409], [-7.065, 12.653, 18.409], [-9.408, 11.094, 18.409], [-11.752, 9.534, 18.409], [-14.096, 7.974, 18.409], [-9.408, 13.823, 18.409], [-11.752, 12.263, 18.409], [-14.096, 10.704, 18.409], [-14.096, 13.433, 18.409], [-3.158, 14.342, 20.596], [-3.158, 8.884, 20.596], [-5.502, 7.325, 20.596], [-3.158, 11.613, 20.596], [-5.502, 10.054, 20.596], [-7.846, 8.494, 20.596], [-10.189, 6.935, 20.596], [-5.502, 12.783, 20.596], [-7.846, 11.224, 20.596], [-10.189, 9.664, 20.596], [-12.533, 8.104, 20.596], [-14.877, 6.545, 20.596], [-7.846, 13.953, 20.596], [-10.189, 12.393, 20.596], [-12.533, 10.834, 20.596], [-14.877, 9.274, 20.596], [-0.815, 7.715, 20.596], [-12.533, 13.563, 20.596], [-14.877, 12.003, 20.596], [-0.815, 10.444, 20.596], [-0.815, 13.173, 20.596]]}, "structure_relaxed_by_DFT": {"cell_angstrom": [[0.0, 8.187, 0.0], [-16.406, 0.0, 0.0], [0.0, 0.0, 26.096]], "elements": ["Sr", "Sr", "Sr", "Sr", "O", "O", "O", "O", "O", "O", "O", "O", "Sr", "Sr", "Sr", "Sr", "O", "O", "O", "O", "O", "O", "O", "O", "Zr", "Zr", "Zr", "Zr", "Zr", "Zr", "Zr", "Zr", "O", "O", "O", "O", "O", "O", "O", "O", "Sr", "Sr", "Sr", "Sr", "O", "O", "O", "O", "O", "O", "O", "O", "Sr", "Sr", "Sr", "Sr", "O", "O", "O", "O", "O", "O", "O", "O", "Zr", "Zr", "Zr", "Zr", "Zr", "Zr", "Zr", "Zr", "O", "O", "O", "O", "O", "O", "O", "O", "Rh", "Rh", "Rh", "Rh", "Rh", "Rh", "Rh", "Rh", "Rh", "Rh", "Rh", "Rh", "Rh", "Rh", "Rh", "Rh", "Rh", "Rh", "Rh", "Rh", "Rh", "Rh", "Rh", "Rh", "Rh", "Rh", "Rh", "Rh", "Rh", "Rh", "Rh", "Rh", "Rh", "Rh", "Rh", "Rh", "Rh", "Rh", "Rh", "Rh", "Rh", "Rh", "Rh", "Rh", "Rh", "Rh", "Rh", "Rh", "Rh", "Rh", "Rh", "Rh", "Rh", "Rh", "Rh", "Rh", "Rh", "Rh", "Rh", "Rh", "Rh", "Rh", "Rh", "Rh", "Rh", "Rh", "Rh", "Rh", "Rh", "Rh", "Rh", "Rh", "Rh", "Rh", "Rh", "Rh", "Rh", "Rh", "Rh", "Rh", "Rh", "Rh", "Rh", "Rh"], "positions_angstrom": [[-2.002, 6.142, 5.512], [-10.205, 6.142, 5.512], [-6.499, 6.141, 5.531], [-14.701, 6.141, 5.531], [-3.818, 3.743, 5.502], [-12.02, 3.743, 5.502], [-3.817, 0.35, 5.502], [-12.02, 0.35, 5.502], [-0.202, 4.5, 5.5], [-8.404, 4.5, 5.5], [-0.201, 7.784, 5.501], [-8.404, 7.784, 5.501], [-5.771, 2.047, 5.718], [-13.973, 2.047, 5.718], [-1.976, 2.047, 5.717], [-10.179, 2.047, 5.717], [-7.9, 2.047, 7.051], [-16.103, 2.047, 7.051], [-6.089, 4.44, 7.231], [-14.292, 4.44, 7.231], [-6.089, 7.843, 7.231], [-14.292, 7.843, 7.231], [-3.619, 6.141, 7.321], [-11.822, 6.141, 7.321], [-8.147, 0.014, 7.489], [-16.35, 0.014, 7.489], [-8.147, 4.08, 7.488], [-16.35, 4.08, 7.488], [-4.026, 8.182, 7.489], [-12.229, 8.182, 7.489], [-4.026, 4.1, 7.489], [-12.229, 4.1, 7.489], [-4.418, 2.047, 7.766], [-12.62, 2.047, 7.766], [-1.981, 3.769, 7.832], [-10.184, 3.769, 7.832], [-1.981, 0.325, 7.832], [-10.184, 0.325, 7.832], [-0.16, 6.141, 7.92], [-8.363, 6.141, 7.92], [-6.184, 6.157, 9.508], [-14.394, 6.113, 9.436], [-2.104, 6.16, 9.51], [-10.303, 6.13, 9.6], [-7.882, 3.746, 9.62], [-15.953, 3.735, 9.558], [-7.795, 0.411, 9.61], [-15.978, 0.361, 9.574], [-4.382, 4.424, 9.582], [-12.466, 4.42, 9.627], [-4.357, 7.849, 9.586], [-12.562, 7.805, 9.626], [-1.867, 2.035, 9.672], [-10.01, 2.06, 9.749], [-5.992, 2.098, 9.729], [-14.204, 2.025, 9.752], [-4.002, 2.039, 11.183], [-12.106, 2.02, 11.12], [-1.952, 4.153, 10.931], [-10.171, 4.108, 11.62], [-1.952, 8.132, 10.987], [-10.168, 8.14, 11.248], [-8.177, 6.154, 11.034], [-16.192, 6.152, 11.13], [-3.923, 8.176, 11.555], [-12.222, 8.207, 11.591], [-8.104, -0.071, 11.587], [-16.394, -0.029, 11.554], [-8.063, 4.194, 11.629], [-16.416, 4.142, 11.519], [-3.898, 4.099, 11.55], [-12.288, 4.021, 11.619], [-0.372, 2.061, 11.862], [-7.948, 2.096, 11.911], [-5.969, 4.334, 11.855], [-14.365, 3.764, 11.866], [-5.99, -0.351, 11.876], [-14.342, 0.399, 11.921], [-3.58, 6.131, 11.92], [-12.411, 6.083, 11.936], [-3.18, 14.262, 13.953], [-3.095, 8.832, 14.144], [-5.598, 7.321, 13.934], [-3.136, 11.453, 14.128], [-5.402, 10.007, 14.103], [-7.954, 8.272, 14.25], [-10.18, 6.83, 14.106], [-5.598, 12.636, 13.948], [-7.845, 10.904, 13.99], [-10.173, 9.566, 14.097], [-12.474, 8.049, 14.242], [-14.904, 6.426, 14.1], [-7.858, 13.869, 14.116], [-10.184, 12.288, 13.894], [-12.49, 10.701, 14.113], [-14.783, 9.147, 13.965], [-0.859, 7.552, 14.154], [-12.471, 13.644, 13.989], [-14.795, 11.936, 13.946], [-0.762, 10.344, 13.903], [-0.83, 13.08, 14.134], [-1.659, 14.393, 16.245], [-1.545, 9.001, 16.24], [-3.974, 7.378, 16.173], [-1.574, 11.675, 16.223], [-3.947, 10.118, 16.275], [-6.254, 8.605, 16.231], [-8.659, 6.944, 16.305], [-3.945, 12.861, 16.165], [-6.286, 11.322, 16.187], [-8.636, 9.744, 16.276], [-10.945, 8.203, 16.279], [-13.351, 6.597, 16.262], [-6.252, 14.058, 16.18], [-8.632, 12.428, 16.174], [-10.954, 10.939, 16.204], [-13.333, 9.364, 16.277], [-15.645, 7.809, 16.21], [-10.973, 13.62, 16.19], [-13.284, 12.116, 16.181], [-15.629, 10.53, 16.118], [-15.658, 13.232, 16.207], [-0.031, 6.416, 18.349], [-0.031, 9.145, 18.349], [-2.375, 7.586, 18.349], [-0.031, 11.874, 18.349], [-2.375, 10.315, 18.349], [-4.718, 8.756, 18.349], [-7.062, 7.196, 18.349], [-2.375, 13.044, 18.349], [-4.718, 11.485, 18.349], [-7.062, 9.925, 18.349], [-9.406, 8.366, 18.349], [-11.75, 6.806, 18.349], [-4.718, 14.214, 18.349], [-7.062, 12.654, 18.349], [-9.406, 11.095, 18.349], [-11.75, 9.535, 18.349], [-14.093, 7.976, 18.349], [-9.406, 13.824, 18.349], [-11.75, 12.264, 18.349], [-14.093, 10.705, 18.349], [-14.093, 13.434, 18.349], [-3.156, 14.344, 20.536], [-3.156, 8.886, 20.536], [-5.5, 7.326, 20.536], [-3.156, 11.615, 20.536], [-5.5, 10.055, 20.536], [-7.843, 8.496, 20.536], [-10.187, 6.936, 20.536], [-5.5, 12.784, 20.536], [-7.843, 11.225, 20.536], [-10.187, 9.665, 20.536], [-12.531, 8.106, 20.536], [-14.874, 6.546, 20.536], [-7.843, 13.954, 20.536], [-10.187, 12.394, 20.536], [-12.531, 10.835, 20.536], [-14.874, 9.275, 20.536], [-0.812, 7.716, 20.536], [-12.531, 13.564, 20.536], [-14.874, 12.004, 20.536], [-0.812, 10.445, 20.536], [-0.812, 13.174, 20.536]]}, "run_times": ["search of a film's placings with PET-MAD (164 atoms): 178 s on 16 vCPUs (Intel Xeon).", "r²SCAN+rVV10 relaxation of a slab, 5 runs (80 to 164 atoms): 70 to 1,399 s each on 16 vCPUs (AMD EPYC).", "r²SCAN+rVV10 levels of a slab (164 atoms): 274 s on 16 vCPUs (Intel Xeon)."]}